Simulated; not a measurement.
{"formula": "CaSc4Cu5", "space_group": "P4/mmm", "property": "Bader charges", "method": {"name": "r²SCAN, with Bader's analysis of the density", "program": "our DFT code", "known_error": "In our tests on over 100 crystals, our DFT code's and VASP's mean charges of an element differed by 0.01 e in the median, and by about 0.3 e at most, in perchlorates, where our DFT code's match a calculation with all the electrons."}, "notes": ["Sites are numbered by element in the order of the structure's list, and are given only where an element's atoms differ by 0.05 e or more.", "A Bader charge is not an oxidation state: in a salt it's usually smaller, and in an alloy it also counts how the atoms share the space.", "Our own script averages the atoms' charges, and gives any maximum of the density on a bond between two like atoms of a non-metal or metalloid to those atoms.", "Electrons between the atoms, as in an electride, count as an atom's unless the density has a maximum there."], "values": {"mean_charges_e": {"Ca": 1.26, "Sc": 1.49, "Cu": -1.44}, "charges_of_unlike_sites_e": {"Cu1": -1.49, "Cu2": -1.41, "Cu3": -1.46}, "mean_basin_volumes_Å3": {"Ca": 14.6, "Sc": 11.7, "Cu": 23.4}}, "structure": {"cell": {"a": 3.286, "c": 16.51}, "sites": [["Ca", "1a", 0, 0, 0], ["Sc", "2g", 0, 0, 0.2099], ["Sc", "2g", 0, 0, 0.4031], ["Cu", "1d", 0.5, 0.5, 0.5], ["Cu", "2h", 0.5, 0.5, 0.1243], ["Cu", "2h", 0.5, 0.5, 0.3055]], "relaxed_in": "r²SCAN", "starting_structure": "a calculated one from the Alexandria database"}, "ground_state": {"method": "r²SCAN", "program": "our DFT code", "energy_above_hull_meV_per_atom": 26, "magnetic_order": "none"}, "run_times": {"this_property": ["Our DFT code, r²SCAN single point with Bader charges (10 atoms, 484 k-points): 32 s on 4 vCPUs (AMD EPYC)."]}}